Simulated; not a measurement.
{"formula": "Bi2CuRuO6", "space_group": "P2_1/c", "property": "Mössbauer parameters", "of": {"nucleus": "99Ru"}, "method": {"name": "r²SCAN", "program": "dft", "known_error": "In our tests its isomer shifts missed 11 measured ones by 0.06 mm/s on average, of a range of 1.9."}, "notes": ["The parameters are for atoms at rest. Velocities are for the γ ray of 89.4 keV. They are calculated without the U, on the structure and in the magnetic order that r²SCAN+U gave. The coupling is eQVzz, for the excited level's tabulated quadrupole moment Q of +231 mb (Stone, IAEA, INDC(NDS)-0833, 2021).", "The hyperfine field rests on the calculated magnetic order, leaves out its orbital and dipolar parts, which can be as large, and isn't given as a value. In our tests on two oxides, with parallel spins, it was 0.9 and 2.9 times the measured one.", "The isomer shift is against Ru metal, from the density at the nucleus by a straight line that is fitted to the measured shifts of 11 sites. Four of those are complex ions, which we calculated in salts of our own choice. We haven't compared this nucleus's calculated couplings with measured ones.", "Spin–orbit coupling is left out, which can move the gradients at and beside Bi. In our tests it moved some heavy elements' by next to nothing, and Bi's in Bi₂Se₃ by over half.", "The gradients are those of the magnetic state, whose order, uneven filling of the orbitals or slight distortion can give a site a gradient or an asymmetry that the structure's symmetry forbids.", "The gradient at Ru depends on how its open d shell is filled, which spin–orbit coupling, left out here, can change. In our tests on four salts of Fe with nearly degenerate d orbitals, the splittings were mostly 1.6 to 3 times too large.", "The remaining notes are on the crystal's structure and ground state.", "The ground state's two gaps alone don't show whether spin–orbit coupling has inverted the bands.", "With spin–orbit coupling a gap in r²SCAN+U is usually too narrow, unless the bands are inverted, so it needn't be nearer the real one than the gap without.", "The magnetic orders were compared without spin–orbit coupling, which is strong on Ru, and can change which is lowest.", "r²SCAN+U can choose the wrong magnetic order, or give one to a crystal that really has none."], "caution": "The crystal's structure or ground state is in some doubt; see the notes after the results.", "structure": {"cell": {"a": 5.493, "b": 6.131, "c": 9.166, "beta": 125.37}, "sites": [["Bi", "4e", 0.2412, 0.0633, 0.7486], ["Cu", "2a", 0, 0, 0], ["Ru", "2d", 0.5, 0, 0.5], ["O", "4e", 0.1488, 0.1505, 0.459], ["O", "4e", 0.2921, 0.7181, 0.4395], ["O", "4e", 0.3697, 0.0478, 0.2507]], "relaxed_in": "r²SCAN+U (U = 3 eV on Cu)", "starting_structure": "a calculated one from the Alexandria database"}, "values": {"sites": {"Ru": {"isomer_shift_mm_per_s": -0.11, "quadrupole_coupling_mm_per_s": -0.31, "Vzz_1e21_V_per_m2": -4.06, "asymmetry": 0.1, "Vzz_axis": "at 41° to its shortest bond (to O)", "contact_hyperfine_field_T": null}}}, "ground_state": {"method": "r²SCAN+U", "program": "dft", "energy_above_hull_meV_per_atom": 78, "magnetic_order": "antiferromagnetic"}, "notes_on_the_results": {"notes": ["At Ru the calculation gives a contact hyperfine field of size 39.4 T.", "By Löwdin's projections, Ru's d orbitals hold 6.11 electrons, and dxy + dx²−y² − (dxz + dyz)/2 − dz² is −0.08, with z along the axis of Vzz. These counts move charge from anions to cations, so they compare only between sites with like neighbours, and to about 0.03 electron. A positive imbalance makes Vzz more positive, but uneven p orbitals, which aren't counted, often outweigh it.", "The remaining notes are on the crystal's structure and ground state.", "The crystal has moments on Ru, which has no U, and in our tests on such compounds so narrow a gap in r²SCAN+U was typically a seventh of HSE06's."]}, "run_times": {"this_property": ["r²SCAN single point, 3 runs (20 atoms, spin-polarised): from 14 s (36 k-points) to 98 s (350 k-points) on 16 vCPUs (AMD EPYC), summing to 2.6 min.", "r²SCAN single point with electric field gradients, 2 runs (20 atoms, spin-polarised): 2.3 min (350 k-points) and 4.6 min (756 k-points) on 16 vCPUs (AMD EPYC).", "r²SCAN single point (20 atoms, 350 k-points, spin-polarised): 3.0 min on 16 vCPUs (AMD EPYC).", "Together these used 3.3 vCPU-hours."]}}